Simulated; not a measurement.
{"title": "Later ligand exchange, on hydroxylated monoclinic HfO₂(001), with 7.6 bridging OH per nm²: first HfCl₄ binds at O–H and loses Cl as HCl; and in this step the grafted group loses Cl as HCl to another O–H", "sort": "later ligand exchange", "process": "Steps of this sort occur in a precursor's half-cycle of atomic layer deposition. These molecules and this surface are one of many combinations that were calculated for comparison, and need not be a working process.", "equation": "O–H* + O–HfCl₃* → (O)₂HfCl₂* + HCl", "notation": "A star marks what is bound to the surface. The atoms before a grafted atom count the surface's hydrogens that its ligands have taken, and it may be bonded to more.", "surface": "hydroxylated monoclinic HfO₂(001), with 7.6 bridging OH per nm², carrying the product of O–H* + HfCl₄ → O–HfCl₃* + HCl. Its Hf atom is bonded to two O and one OH of the face's own. Beyond those equations, a proton has moved between the face's own groups, making an OH bonded to two Hf", "molecules": ["HfCl₄, hafnium tetrachloride", "HCl, hydrogen chloride"], "series": [{"series": "on several surfaces: first HfCl₄ binds at X–H and loses Cl as HCl; and in this step the grafted group loses Cl as HCl to another X–H", "what_changes": "the surface", "here": "hydroxylated monoclinic HfO₂(001), with 7.6 bridging OH per nm²"}, {"series": "on hydroxylated monoclinic HfO₂(001), with 7.6 bridging OH per nm²: first MCl₄ binds at O–H and loses Cl as HCl; and in this step the grafted group loses Cl as HCl to another O–H", "what_changes": "the central atom M", "here": "Hf"}, {"series": "on hydroxylated monoclinic HfO₂(001), with 7.6 bridging OH per nm²: first HfL₄ binds at O–H and loses L as HL; and in this step the grafted group loses L as HL to another O–H", "what_changes": "the ligand L", "here": "Cl"}, {"series": "on hydroxylated monoclinic HfO₂(001), with 7.6 bridging OH per nm²: HfCl₄ loses one Cl after another, the first as it arrives from the gas", "what_changes": "the number of ligands already lost", "here": 1}], "method": {"slab": "The slab was cut from the bulk crystal, with 4 trilayers, of which the lowest is held. Water was split on it, at places that were sought with the learned potential PET-MAD and ranked in r²SCAN+rVV10. Its back has the same ending, which is held too. The cell has r²SCAN+rVV10's own lattice constants. For this record DFT relaxed all but the 36 held atoms of the slab's 123 (Hf₃₃H₁₅O₇₂Cl₃), in a periodic cell of 10.18 by 10.37 Å at 90° (1.06 nm²) that is 27.5 Å high.", "dft": "Plane-wave PAW DFT in our DFT code, with a cutoff of 540 eV (around which the plane waves fade out), the Γ point alone, Gaussian smearing of 0.01 eV and a dipole correction. Each gas is one molecule in a box, at the same cutoff. Structures were converged on r²SCAN+rVV10's own forces, to 0.03 eV/Å unless a doubt says otherwise, by our optimiser, in which a learned potential only chooses the next point. Each energy is then a single point with a search for lower electronic states, magnetic ones included. The values in HSE06-D3(BJ), rev-vdW-DF2, RPBE and ωB97M-V are such single points on r²SCAN+rVV10's structures, and not those methods' own minima or saddles. RPBE has no dispersion term, so can put a state that dispersion binds, as it does a large adsorbed molecule, far too high.", "search": "Paths were searched with the potential PET-MAD (PET-MAD-S 1.6, learned from r²SCAN without spin), with D3(BJ) added. From 39 choices of reacting atoms it relaxed 243 poses with the bonds half made, tried to climb from 38 of them to saddles, and drove the bonds from 20 other starts, and found 20 paths, repeats included. The choices were of these sorts: at an OH bonded to three Hf, with that group's own hydrogen; at an OH bonded to two Hf, with that group's own hydrogen; at an OH bonded to two Hf, with the proton of a neighbour, an OH bonded to two Hf; at an O atom bonded to three Hf, with the proton of a neighbour, an OH bonded to two Hf; at an O atom bonded to two Hf, with the proton of a neighbour, an OH bonded to two Hf; with the proton of an OH bonded to two Hf, the Hf keeping the bonds that it has. A second learned potential made 167 further searches for saddles. 5 of the lowest paths were then tried in DFT. The record gives one that runs downhill from the gas if there is one, and otherwise the lowest, preferring those without side reactions. Each saddle has a negative curvature in DFT, and was followed down on both sides. A lower path, or another reaction altogether, may exist.", "zero_point_terms": "They are harmonic, from the vibrations of 15 atoms at and around the reacting bonds, with all the others held. Each is for r²SCAN+rVV10's own states, and needn't suit a method whose value is between others.", "warnings": "The optimiser's points go through the program's interface for dynamics, which can warn of a trajectory's energy whenever the search jumps to an unrelated structure. A real change of electronic state at a given structure shows against its single point, and is then listed as a doubt."}, "known_errors": ["This sort of step missed our check against measurements. Against 4 measured apparent activation energies, of silanes with silica's OH and of water with Al–CH₃, with zero-point terms added, r²SCAN+rVV10 was off by 0.27 eV on average (31% of their mean size), and too low in 2. On the same structures the error was 0.26 eV (30%) in HSE06-D3(BJ), 0.28 eV (33%) in rev-vdW-DF2, 0.48 eV (56%) in RPBE. Of 5 differences over 0.3 eV between those cases, r²SCAN+rVV10 had the right sign in 3, and was off by 0.45 eV (55%) on average. One reference was measured in supercritical CO₂, and one is our slope through two measured rates. No barrier of a metal precursor, or on a nitride, was checked. As a rough test of energies, one molecule's ligand exchanges in r²SCAN+rVV10 released this share of a whole cycle's measured heat, which includes the film's condensation: 72% for Al₂O₃.", "In 97 random steps of this kind, searched with one potential, a second search with twice the tries found a path more than 0.1 eV lower, or one with no barrier, in 16, where barriers averaged 0.9 eV. Three slower ones hadn't ended, and neither search can find a mechanism that wasn't among its routes.", "On our structures, mostly of non-metals, VASP's single points repeated 133 of r²SCAN+rVV10's barriers to 0.008 eV on average (1% of their mean size), and 159 reaction energies to 0.012 eV (1%). A finer k-mesh moved such values by under 0.01 eV on average (under 1%), and by 0.17 eV at most.", "Energies are electronic ones, extrapolated to no smearing, with no zero-point, thermal or entropy terms and no spin–orbit coupling. They hold for this slab and coverage, and the slab's size wasn't varied for this case."], "doubts": ["Some of these results are doubtful; see the notes after them."], "reacting_bonds": {"site_and_mechanism": "at an OH bonded to two Hf, with the proton of a neighbour, an OH bonded to two Hf", "bonds_to_form": ["H110–Cl123", "Hf120–O113"], "bonds_to_break": ["O107–H110"], "bonds_free_to_break_or_stay": ["Hf120–Cl123"]}, "outcome": "Two saddles were found on the path. The path's largest rise is from the surface before the step to the products apart.", "values": [{"quantity": "barrier", "definition": "The energy of saddle 2 less that of the surface before the step. It's the path's largest rise from a minimum to a later saddle.", "eV": {"r²SCAN+rVV10": 1.49, "HSE06-D3(BJ)": 1.49, "rev-vdW-DF2": 1.31, "RPBE": 0.92, "ωB97M-V": 1.57}, "agreement": "The slab's 4 methods with dispersion span 0.26 eV, or 17% of r²SCAN+rVV10's value.", "zero_point_term_to_add_eV": {"r²SCAN+rVV10": -0.08}}, {"quantity": "reverse barrier, out of an earlier well", "definition": "The energy of saddle 1 less that of intermediate 2. It's the largest such rise on the way back from the path's end. Intermediate 2 comes before the step's own change is complete, and from the path's end back to it the largest rise is only 0.09 eV in r²SCAN+rVV10.", "eV": {"r²SCAN+rVV10": 0.76, "HSE06-D3(BJ)": 0.79, "rev-vdW-DF2": 0.72, "RPBE": 0.74, "ωB97M-V": 0.75}, "agreement": "The slab's 4 methods with dispersion span 0.07 eV, or 9% of r²SCAN+rVV10's value.", "zero_point_term_to_add_eV": {"r²SCAN+rVV10": -0.03}}, {"quantity": "largest rise", "definition": "Each method's own largest rise from one state to a later one, between the reactants and the products, among the states that it calculated. In r²SCAN+rVV10 it's from the surface before the step to the products apart.", "eV": {"r²SCAN+rVV10": 1.89, "HSE06-D3(BJ)": 1.88, "rev-vdW-DF2": 1.62, "RPBE": 0.93, "ωB97M-V": 1.99}, "agreement": "The slab's 4 methods with dispersion span 0.37 eV, or 20% of r²SCAN+rVV10's value.", "zero_point_term_to_add_eV": {"r²SCAN+rVV10": -0.11}}, {"quantity": "reaction energy", "definition": "The energy of the products apart less that of the surface before the step. It's negative where the step releases energy. The surface after was relaxed from this path's end, and may not be in its lowest form.", "eV": {"r²SCAN+rVV10": 1.89, "HSE06-D3(BJ)": 1.88, "rev-vdW-DF2": 1.62, "RPBE": 0.79, "ωB97M-V": 1.99}, "agreement": "The slab's 4 methods with dispersion agree on the sign, and span 0.37 eV, or 20% of r²SCAN+rVV10's value. RPBE, without dispersion, has the same sign as r²SCAN+rVV10.", "zero_point_term_to_add_eV": {"r²SCAN+rVV10": -0.11}}, {"quantity": "reaction energy to the lowest product found", "definition": "The same equation's energy, to the lowest product of a separate search over sites and conformers, which a learned potential proposed and DFT relaxed. No path to that product was calculated. This case's series take this value. Its route or site, before it relaxed: at an OH bonded to three Hf, with that group's own hydrogen. In it Hf98 is bonded to O92, O86, O107, O113, O103, O83 and Cl121; O112 is bonded to Hf120, Hf97 and Hf93; Hf120 is bonded to O108, O112, O103, Cl123 and Cl121. It's the lower of the two in r²SCAN+rVV10, but in RPBE the product of the plain reaction energy lies lower.", "eV": {"r²SCAN+rVV10": 1.61, "HSE06-D3(BJ)": 1.61, "rev-vdW-DF2": 1.42, "RPBE": 0.94, "ωB97M-V": 1.72}, "agreement": "The slab's 4 methods with dispersion agree on the sign, and span 0.30 eV, or 19% of r²SCAN+rVV10's value. RPBE, without dispersion, has the same sign as r²SCAN+rVV10."}, {"quantity": "reaction energy before anything leaves", "definition": "The energy of the path's end less that of the surface before the step.", "eV": {"r²SCAN+rVV10": 1.4, "HSE06-D3(BJ)": 1.4, "rev-vdW-DF2": 1.23, "RPBE": 0.89, "ωB97M-V": 1.51}, "agreement": "The slab's 4 methods with dispersion agree on the sign, and span 0.28 eV, or 20% of r²SCAN+rVV10's value. RPBE, without dispersion, has the same sign as r²SCAN+rVV10.", "zero_point_term_to_add_eV": {"r²SCAN+rVV10": -0.06}}, {"quantity": "desorption energy of what leaves", "definition": "The energy of the products apart less that of the path's end. It includes the surface's relaxation afterwards, and no barrier to it was searched for.", "eV": {"r²SCAN+rVV10": 0.49, "HSE06-D3(BJ)": 0.48, "rev-vdW-DF2": 0.4, "RPBE": -0.1, "ωB97M-V": 0.48}, "agreement": "The slab's 4 methods with dispersion agree on the sign, and span 0.09 eV, or 18% of r²SCAN+rVV10's value. RPBE, without dispersion, has the opposite sign to r²SCAN+rVV10.", "zero_point_term_to_add_eV": {"r²SCAN+rVV10": -0.05}}], "rate_constants": {"about": "log₁₀ of rates in s⁻¹ over one saddle at one site, by harmonic transition-state theory. Each takes its method's energies, and r²SCAN+rVV10's quantum vibrations of the atoms that the zero-point terms cover, with those under 50 cm⁻¹ raised to that. The spread is that of the methods with dispersion. It isn't the whole error, since tunnelling, other paths, anharmonic motion and the other atoms' entropy are left out. None is given where a barrier is too low for the theory, or from a molecule that the method binds by under 3kT. They haven't been checked against measurements, and aren't rates of growth or etching.", "tables": [{"of": "From the surface before the step over saddle 2. The products lie above this saddle, so the whole step can be far slower.", "rates": [{"celsius": 100, "log10_per_second": {"r²SCAN+rVV10": -5.8, "HSE06-D3(BJ)": -5.7, "rev-vdW-DF2": -3.3, "RPBE": 1.9, "ωB97M-V": -6.8}, "spread_in_decades": 3.5}, {"celsius": 200, "log10_per_second": {"r²SCAN+rVV10": -1.6, "HSE06-D3(BJ)": -1.6, "rev-vdW-DF2": 0.3, "RPBE": 4.4, "ωB97M-V": -2.5}, "spread_in_decades": 2.8}, {"celsius": 300, "log10_per_second": {"r²SCAN+rVV10": 1.1, "HSE06-D3(BJ)": 1.1, "rev-vdW-DF2": 2.7, "RPBE": 6.1, "ωB97M-V": 0.4}, "spread_in_decades": 2.3}, {"celsius": 400, "log10_per_second": {"r²SCAN+rVV10": 3.0, "HSE06-D3(BJ)": 3.0, "rev-vdW-DF2": 4.3, "RPBE": 7.2, "ωB97M-V": 2.4}, "spread_in_decades": 1.9}]}, {"of": "Backwards from intermediate 2 over saddle 1.", "rates": [{"celsius": 100, "log10_per_second": {"r²SCAN+rVV10": 3.0, "HSE06-D3(BJ)": 2.6, "rev-vdW-DF2": 3.5, "RPBE": 3.2, "ωB97M-V": 3.1}, "spread_in_decades": 0.9}, {"celsius": 200, "log10_per_second": {"r²SCAN+rVV10": 5.1, "HSE06-D3(BJ)": 4.8, "rev-vdW-DF2": 5.5, "RPBE": 5.2, "ωB97M-V": 5.2}, "spread_in_decades": 0.7}, {"celsius": 300, "log10_per_second": {"r²SCAN+rVV10": 6.5, "HSE06-D3(BJ)": 6.2, "rev-vdW-DF2": 6.8, "RPBE": 6.6, "ωB97M-V": 6.6}, "spread_in_decades": 0.6}, {"celsius": 400, "log10_per_second": {"r²SCAN+rVV10": 7.5, "HSE06-D3(BJ)": 7.2, "rev-vdW-DF2": 7.7, "RPBE": 7.6, "ωB97M-V": 7.5}, "spread_in_decades": 0.5}]}]}, "notes": ["Where two minima follow each other on the path, the saddle between them wasn't located. They can differ in conformation or in bonding."], "states": {"about": "All of these are r²SCAN+rVV10's, unless a key names another method. An atom's number is its place in the cell, and a bonded neighbour is any atom within about 1.3 times the sum of the covalent radii, which at a saddle can be a mere contact. Energies count from the surface before the step, with any arriving gas far away. An imaginary wavenumber is from DFT's curvature along a direction that the optimiser's model gave, so its size is a lower limit. Stiff vibrations are the harmonic ones above 1300 cm⁻¹, of the atoms around the reacting bonds alone. A slab's gap and edges are those of the whole thin slab at its k-points, surface states and underside included, so they aren't the material's own. Where a molecule has no bound empty level, its LUMO is a state of its box. The dipole is the whole cell's, and is positive where its positive end is on top.", "in_order": [{"state": "the surface before the step", "is": "a minimum", "energy_eV": 0.0, "lengths_Å": {"H110–Cl123": 4.83, "Hf120–O113": 3.94, "O107–H110": 0.99, "Hf120–Cl123": 2.38}, "stiff_vibrations_per_cm": [3198, 3749, 3766], "bonded_neighbours_Å": {"O107": "H110 0.99, Hf96 2.10, Hf98 2.14", "H110": "O107 0.99", "O113": "H116 0.96, Hf98 2.10, Hf94 2.19", "Hf120": "O108 2.07, O112 2.12, O103 2.13, Cl123 2.38, Cl121 2.42, Cl122 2.43", "Cl123": "Hf120 2.38"}, "bader_charges_e": {"O107": -1.31, "H110": 0.63, "O113": -1.3, "Hf120": 2.61, "Cl123": -0.68}, "gap_eV": {"r²SCAN+rVV10": 4.65, "HSE06-D3(BJ)": 5.69}, "band_edges_from_the_vacuum_eV": {"r²SCAN+rVV10": {"highest_filled": -7.91, "lowest_empty": -3.26}, "HSE06-D3(BJ)": {"highest_filled": -8.56, "lowest_empty": -2.87}}, "dipole_e_Å": -0.57}, {"state": "the path's start", "is": "a minimum", "energy_eV": 0.0, "lengths_Å": {"H110–Cl123": 4.82, "Hf120–O113": 3.94, "O107–H110": 0.99, "Hf120–Cl123": 2.38}}, {"state": "saddle 1", "is": "a saddle", "energy_eV": 1.0, "lengths_Å": {"H110–Cl123": 4.54, "Hf120–O113": 2.79, "O107–H110": 0.99, "Hf120–Cl123": 2.41}, "angles_deg": {"O107–H110–Cl123": 124, "Hf120–Cl123–H110": 99, "Cl123–Hf120–O113": 147}, "imaginary_wavenumber_per_cm": 113, "stiff_vibrations_per_cm": [3218, 3778, 3835], "bonded_neighbours_Å": {"O107": "H110 0.99, Hf96 2.09, Hf98 2.16", "H110": "O107 0.99", "O113": "H116 0.96, Hf98 2.00", "Hf120": "O103 2.11, O108 2.16, O112 2.19, Cl121 2.38, Cl123 2.41, Cl122 2.46", "Cl123": "Hf120 2.41"}, "bader_charges_e": {"O107": -1.32, "H110": 0.62, "O113": -1.24, "Hf120": 2.6, "Cl123": -0.69}, "gap_eV": {"r²SCAN+rVV10": 4.1, "HSE06-D3(BJ)": 5.08}, "dipole_e_Å": -0.74, "other_bonds_since_the_reactants": "Hf94–O113 parted"}, {"state": "intermediate 1", "is": "a minimum", "energy_eV": 0.66, "lengths_Å": {"H110–Cl123": 5.52, "Hf120–O113": 2.14, "O107–H110": 1.0, "Hf120–Cl123": 2.37}, "other_bonds_since_the_reactants": "Hf93–Cl121 and Hf95–Cl122 formed, and Hf94–O113 and Hf98–Cl122 parted"}, {"state": "intermediate 2", "is": "a minimum", "energy_eV": 0.25, "lengths_Å": {"H110–Cl123": 2.15, "Hf120–O113": 2.12, "O107–H110": 0.98, "Hf120–Cl123": 3.72}, "stiff_vibrations_per_cm": [3407, 3767, 3795], "bonded_neighbours_Å": {"O107": "H110 0.98, Hf98 2.09, Hf96 2.11", "H110": "O107 0.98", "O113": "H116 0.96, Hf120 2.12, Hf98 2.12", "Hf120": "O108 2.03, O103 2.09, O113 2.12, O112 2.21, Cl121 2.37, Cl122 2.44", "Cl123": "Hf97 2.57"}, "bader_charges_e": {"O107": -1.32, "H110": 0.63, "O113": -1.26, "Hf120": 2.61, "Cl123": -0.72}, "gap_eV": {"r²SCAN+rVV10": 4.54, "HSE06-D3(BJ)": 5.59}, "dipole_e_Å": -0.68, "other_bonds_since_the_reactants": "Hf97–Cl123 formed, and Hf94–O113 and Hf98–Cl122 parted"}, {"state": "saddle 2", "is": "a saddle", "energy_eV": 1.49, "lengths_Å": {"H110–Cl123": 1.29, "Hf120–O113": 2.09, "O107–H110": 4.05, "Hf120–Cl123": 3.77}, "angles_deg": {"O107–H110–Cl123": 49, "Hf120–Cl123–H110": 77, "Cl123–Hf120–O113": 158}, "imaginary_wavenumber_per_cm": 231, "stiff_vibrations_per_cm": [2909, 3765, 3796], "bonded_neighbours_Å": {"O107": "Hf96 1.96, Hf98 1.96", "H110": "Cl123 1.29", "O113": "H116 0.96, Hf120 2.09, Hf98 2.15", "Hf120": "O108 2.02, O103 2.06, O113 2.09, O112 2.22, Cl121 2.39, Cl122 2.48", "Cl123": "H110 1.29, Hf97 3.12"}, "bader_charges_e": {"O107": -1.26, "H110": 0.33, "O113": -1.27, "Hf120": 2.62, "Cl123": -0.3}, "gap_eV": {"r²SCAN+rVV10": 4.72, "HSE06-D3(BJ)": 5.86}, "dipole_e_Å": -0.34, "other_bonds_since_the_reactants": "Hf97–Cl123 formed, and Hf94–O113 and Hf98–Cl122 parted"}, {"state": "the path's end", "is": "a minimum", "energy_eV": 1.4, "lengths_Å": {"H110–Cl123": 1.3, "Hf120–O113": 2.1, "O107–H110": 4.55, "Hf120–Cl123": 3.86}, "stiff_vibrations_per_cm": [2654, 3773, 3789], "bonded_neighbours_Å": {"O107": "Hf96 1.96, Hf98 1.96", "H110": "Cl123 1.30", "O113": "H116 0.96, Hf120 2.10, Hf98 2.15", "Hf120": "O108 2.00, O103 2.06, O113 2.10, O112 2.22, Cl121 2.40, Cl122 2.49", "Cl123": "H110 1.30, Hf97 3.11"}, "bader_charges_e": {"O107": -1.26, "H110": 0.33, "O113": -1.27, "Hf120": 2.61, "Cl123": -0.34}, "gap_eV": {"r²SCAN+rVV10": 4.72, "HSE06-D3(BJ)": 5.87}, "dipole_e_Å": -0.33, "other_bonds_since_the_reactants": "Hf97–Cl123 formed, and Hf94–O113 and Hf98–Cl122 parted"}, {"state": "the surface after the step", "is": "a minimum", "lengths_Å": {"Hf120–O113": 2.1}, "stiff_vibrations_per_cm": [3778, 3796], "bonded_neighbours_Å": {"O107": "Hf96 1.96, Hf98 1.96", "O113": "H116 0.96, Hf120 2.10, Hf98 2.14", "Hf120": "O108 2.04, O103 2.05, O113 2.10, O112 2.22, Cl121 2.36, Cl122 2.48"}, "bader_charges_e": {"O107": -1.26, "O113": -1.27, "Hf120": 2.61}, "gap_eV": {"r²SCAN+rVV10": 4.68, "HSE06-D3(BJ)": 5.82}, "band_edges_from_the_vacuum_eV": {"r²SCAN+rVV10": {"highest_filled": -7.75, "lowest_empty": -3.06}, "HSE06-D3(BJ)": {"highest_filled": -8.49, "lowest_empty": -2.67}}, "dipole_e_Å": -0.47, "other_bonds_since_the_reactants": "Hf94–O113 and Hf98–Cl122 parted"}, {"state": "the leaving gas", "is": "a molecule of HCl", "lengths_Å": {"H110–Cl123": 1.28}, "stiff_vibrations_per_cm": [2969], "bonded_neighbours_Å": {"H110": "Cl123 1.28", "Cl123": "H110 1.28"}, "bader_charges_e": {"H110": 0.29, "Cl123": -0.29}, "homo_lumo_gap_eV": {"r²SCAN+rVV10": 7.77, "HSE06-D3(BJ)": 8.29}}]}, "structures": {"about": "Positions in Å of the reacting groups and the atoms that hold them, with the vacuum along +z. The slab is periodic in its plane, so two bonded atoms may be printed a cell apart. The minima and saddles are r²SCAN+rVV10's.", "the path's start": "Hf94 1.65 -2.36 15.59; Hf96 1.64 2.80 15.47; Hf97 -1.19 0.14 15.76; Hf98 3.83 0.18 15.88; O103 5.62 -0.81 16.30; O107 2.14 1.19 16.72; O108 7.50 1.18 16.78; H110 1.49 0.45 16.80; O112 8.03 -1.31 17.13; O113 2.96 -1.34 17.03; H116 3.42 -1.87 17.69; Hf120 6.55 -0.13 18.08; Cl121 5.62 -2.12 19.09; Cl122 4.61 1.31 18.36; Cl123 -2.23 0.56 19.88", "saddle 1": "Hf94 1.55 -2.40 15.52; Hf96 1.67 2.82 15.47; Hf97 -1.16 0.13 15.78; Hf98 3.91 0.19 15.89; O103 5.74 -0.77 16.19; O107 2.22 1.24 16.74; O108 7.54 1.17 16.71; H110 1.56 0.51 16.80; O112 8.03 -1.30 17.11; O113 3.76 -0.71 17.67; H116 3.17 -0.41 18.36; Hf120 6.45 -0.11 18.06; Cl121 6.02 -2.10 19.30; Cl122 5.10 1.91 18.40; Cl123 -2.01 0.61 19.61", "saddle 2": "Hf94 1.54 -2.42 15.47; Hf96 1.69 2.80 15.56; Hf97 -1.09 0.12 15.85; Hf98 3.80 0.28 15.88; O103 5.58 -0.92 16.31; O107 2.41 1.39 16.71; O108 7.46 1.16 16.69; H110 -0.40 0.07 19.31; O112 7.96 -1.24 17.18; O113 4.25 0.11 17.98; H116 3.75 0.73 18.52; Hf120 6.34 0.06 17.96; Cl121 6.88 -1.12 19.96; Cl122 5.99 2.27 19.03; Cl123 -0.30 1.18 18.67", "the path's end": "Hf94 1.54 -2.43 15.46; Hf96 1.69 2.80 15.56; Hf97 -1.08 0.12 15.85; Hf98 3.79 0.28 15.88; O103 5.58 -0.90 16.29; O107 2.40 1.38 16.72; O108 7.48 1.18 16.71; H110 -1.15 0.45 19.42; O112 7.94 -1.24 17.17; O113 4.24 0.07 17.98; H116 3.72 0.67 18.53; Hf120 6.33 0.09 17.93; Cl121 7.09 -0.83 20.01; Cl122 5.89 2.33 18.92; Cl123 -0.16 0.93 18.71"}, "notes_on_the_results": {"doubts": ["At saddle 2 none of the step's own bonds is clearly forming or breaking: each is either well beyond a bond's length or little changed by the unstable mode, in which H110 moves most. So it's either a very loose saddle or that of another motion on the way, such as a group's turning. Values that rest on it are this path's, and a better path may lie lower.", "The step draws O108 and O113, which are to hold Hf120, from 5.2 to 3.7 Å apart. Its energies include any strain of that, and may be far lower at a closer pair."]}, "run_times": ["search for the lowest product with the learned potential PET-MAD and D3(BJ), 2 runs (123 to 125 atoms): 396 to 419 s each on 16 vCPUs (Intel Xeon).", "first guesses at the step's saddles with the learned potential PET-MAD and D3(BJ), 2 runs (123 to 125 atoms): 351 to 456 s each on 16 vCPUs (AMD EPYC, Intel Xeon).", "relaxations with a learned potential, and not DFT, 2 runs (121 to 123 atoms): 22 to 24 s each on one shared H100.", "checks of the proposed structures with the learned potential PET-MAD and D3(BJ), 3 runs (123 to 125 atoms): 35 to 114 s each on 8 vCPUs (AMD EPYC, Intel Xeon).", "r²SCAN+rVV10 relaxation in our DFT code, with the learned potential PET-MAD choosing the steps, 9 runs (120 to 123 atoms): 39 to 164 s each on 16 vCPUs (AMD EPYC, Intel Xeon 6975P-C).", "r²SCAN+rVV10 single point in our DFT code, with a search for lower electronic states, 15 runs (120 to 123 atoms): 79 to 399 s each on 16 vCPUs (AMD EPYC, Intel Xeon).", "r²SCAN+rVV10 relaxation of a molecule in our DFT code, with the learned potential PET-MAD choosing the steps, 2 runs (2 to 5 atoms): 17 to 33 s each on 8 vCPUs (AMD EPYC, Intel Xeon).", "r²SCAN+rVV10 single point of a molecule in our DFT code, with a search for lower electronic states, 2 runs (2 to 5 atoms): 31 to 40 s each on 8 vCPUs (AMD EPYC, Intel Xeon).", "search for the step's paths with the learned potential PET-MAD and D3(BJ) (123 atoms): 4,255 s on 16 vCPUs (Intel Xeon).", "searches for saddles and their ends with a learned potential, and not DFT, 3 runs (123 atoms): 35 to 359 s each on one shared H100.", "turning groups about their bonds, with no energies: 1 s on 4 vCPUs (Intel Xeon).", "r²SCAN+rVV10 search for saddles and their ends in our DFT code, with the learned potential PET-MAD choosing the steps (123 atoms): 1,835 s on 16 vCPUs (Intel Xeon).", "rev-vdW-DF2 single point in our DFT code, with a search for lower electronic states, 3 runs (121 to 123 atoms): 52 to 142 s each on 16 vCPUs (AMD EPYC, Intel Xeon).", "RPBE single point in our DFT code, with a search for lower electronic states, 3 runs (121 to 123 atoms): 39 to 58 s each on 16 vCPUs (AMD EPYC).", "HSE06-D3(BJ) single point in our DFT code, with a search for lower electronic states, 3 runs (121 to 123 atoms): 438 to 966 s each on 16 vCPUs (AMD EPYC, AMD EPYC 9755).", "ωB97M-V single point in our DFT code, with a search for lower electronic states, 3 runs (121 to 123 atoms): 1,684 to 2,702 s each on 16 vCPUs (AMD EPYC).", "rev-vdW-DF2 single point of a molecule in our DFT code, with a search for lower electronic states (2 atoms): 19 s on 8 vCPUs (AMD EPYC 9755).", "RPBE single point of a molecule in our DFT code, with a search for lower electronic states (2 atoms): 13 s on 8 vCPUs (AMD EPYC 9755).", "HSE06-D3(BJ) single point of a molecule in our DFT code, with a search for lower electronic states (2 atoms): 24 s on 8 vCPUs (AMD EPYC 9755).", "ωB97M-V single point of a molecule in our DFT code, with a search for lower electronic states (2 atoms): 64 s on 8 vCPUs (AMD EPYC 9755).", "rev-vdW-DF2 single points on 4 structures in our DFT code, with a search for lower electronic states (123 atoms): 210 s on 16 vCPUs (AMD EPYC).", "RPBE single points on 4 structures in our DFT code, with a search for lower electronic states (123 atoms): 176 s on 16 vCPUs (AMD EPYC).", "HSE06-D3(BJ) single points on 4 structures in our DFT code, with a search for lower electronic states (123 atoms): 4,650 s on 16 vCPUs (Intel Xeon).", "ωB97M-V single points on 4 structures in our DFT code, with a search for lower electronic states (123 atoms): 10,365 s on 16 vCPUs (Intel Xeon).", "r²SCAN+rVV10 force constants by finite differences in our DFT code, 6 runs (121 to 123 atoms): 596 to 1,785 s each on 16 vCPUs (AMD EPYC, Intel Xeon).", "r²SCAN+rVV10 force constants by finite differences in our DFT code (2 atoms): 63 s on 8 vCPUs (AMD EPYC 9755)."]}